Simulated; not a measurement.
{"formula": "C4H8Cl2O", "space_group": "C2/c", "property": "effective masses", "method": {"name": "r²SCAN+rVV10 without spin–orbit coupling or phonons, as the bare bands' conductivity masses, averaged over each edge's carriers at 300 K", "program": "The DFT code and BoltzTraP2 26.3.1"}, "notes": ["A carrier's mass is the harmonic mean over directions.", "The distance to the next band is the least at one k-point, among the states within 0.1 eV of the edge.", "A density-of-states mass gives the effective density of states at 300 K, and can lie under the conductivity mass where a band isn't parabolic.", "Values are capped at 50 mₑ. A heavier mass is only rough, and the interpolation's noise can make it far too light.", "Coordinates of k are in the reciprocal axes of the conventional cell.", "The remaining notes are on the crystal's structure and ground state.", "In a crystal of molecules, the gap in r²SCAN+rVV10 was typically 35 to 45% narrower than by G₀W₀ in our tests."], "values": {"electron_mass_mₑ": 6.3, "electron_masses_by_direction_mₑ": {"at 6° from c": 2.9, "along b": 14, "at 6° from the normal to the bc plane": 15}, "electron_density_of_states_mass_mₑ": 7.8, "effective_density_of_conduction_states_at_300_K_per_cm3": 5.5e+20, "conduction_bottom_at": "zone-boundary point k = (1, 0, 0)", "distance_to_the_next_conduction_band_eV": 0.0, "hole_mass_mₑ": 13, "hole_masses_by_direction_mₑ": {"along b": 6.2, "at 18° from the normal to the bc plane": 16, "at 18° from c": "over 50"}, "hole_density_of_states_mass_mₑ": 11, "effective_density_of_valence_states_at_300_K_per_cm3": 8.8e+20, "valence_top_at": "zone-boundary point k = (1, 0, 0)", "distance_to_the_next_valence_band_eV": 0.0}, "structure": {"cell": {"a": 13.864, "b": 8.218, "c": 13.059, "beta": 114.98}, "sites": [["C", "8f", 0.0182, 0.0261, 0.3801], ["C", "8f", 0.0685, 0.1385, 0.9059], ["C", "8f", 0.0896, 0.1689, 0.4305], ["C", "8f", 0.1998, 0.3941, 0.2376], ["H", "8f", 0.0098, 0.2346, 0.8694], ["H", "8f", 0.0485, 0.283, 0.397], ["H", "8f", 0.1113, 0.1548, 0.9972], ["H", "8f", 0.1286, 0.145, 0.8724], ["H", "8f", 0.1158, 0.1665, 0.5222], ["H", "8f", 0.1615, 0.1592, 0.4161], ["H", "8f", 0.1554, 0.282, 0.2291], ["H", "8f", 0.2147, 0.1224, 0.7285], ["O", "8f", 0.0771, 0.0438, 0.1785], ["Cl", "8f", 0.158, 0.4808, 0.1006], ["Cl", "8f", 0.1739, 0.4717, 0.8299]], "relaxed_in": "r²SCAN+rVV10", "starting_structure": "a measured one from the Crystallography Open Database"}, "ground_state": {"method": "r²SCAN+rVV10", "program": "dft", "energy_above_hull_meV_per_atom": 156, "magnetic_order": "none"}, "notes_on_the_results": {"notes": ["Holes, whose edge lies at the zone-boundary point k = (1, 0, 0): 6.21 mₑ along b, 16.1 at 18° from the normal to the bc plane and 110 at 18° from c, with a harmonic mean of 12.9. Their density-of-states mass, with all bands and valleys, is 10.7 mₑ. At the edge's own wavevector, the next band lies 0.07 eV lower. Among the states within 0.1 eV of the edge, that vertical distance falls to zero.", "The remaining notes are on the crystal's structure and ground state.", "Its volume ends 9% smaller and its cell's c ends 6% shorter than in the measured structure from which it began. The calculation leaves out thermal and zero-point expansion."], "on_the_method": {"known_error": "We have no test on crystals of molecules or on bands as narrow as its electrons' and holes', whose masses depend strongly on the functional, and whose real carriers often hop as small polarons."}}, "run_times": {"this_property": ["r²SCAN+rVV10 single point with band energies, 6 runs (60 atoms, 15 k-points): from 8 s (bands at 1 k-point) to 54 s (bands at 320 k-points) on 16 vCPUs, summing to 2.6 min.", "BoltzTraP2, band interpolation and Boltzmann transport (60 atoms, 7 bands, 421 irreducible k-points): 3 s on 4 vCPUs (Intel Xeon).", "Together these used 42 vCPU-minutes."]}}